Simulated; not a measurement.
{"material": "amorphous N₄₆Si₄₆H₈ at 2.984 g/cm³", "nominal_atomic_percent": {"H": 8.0, "N": 46.0, "Si": 46.0}, "how_its_cells_were_made": "Learned potentials (NEPs) cooled 6 melts of about 106 atoms (starting temperature 4000 K) at 8.8 to 35 K/ps, at the stated density. Of several coolings of each, the amorphous one of lowest energy was annealed by the learned potential PET-MAD. The amorphous ones were 2 from NEP89 and 3 from the NEP fitted to PBEsol. VASP, in r²SCAN+rVV10 without spin, then relaxed each glass's atoms at 0 K. Springs hindered gas molecules from forming while it was hot. The density is an input. So fast a quench leaves far more dangling bonds than a real film has, and the composition may really crystallise or unmix.", "remarks": ["Some of these results are doubtful; see the notes after them."], "cell": "Number 2 of 5. One cell's values scatter about the glass's.", "atoms_in_the_cell": {"H": 9, "N": 49, "Si": 49}, "structure": {"method": "A learned potential's quench, last relaxed in r²SCAN+rVV10 by our DFT code.", "cubic_cell_side_angstrom": 10.485, "positions_angstrom": {"H": [[3.82, 7.81, 3.49], [1.96, 4.16, 2.77], [1.9, 7.56, 2.65], [3.21, 7.07, 1.34], [5.85, 7.88, 8.77], [3.55, 0.65, 9.1], [1.1, 8.13, 9.3], [2.84, 5.61, 3.39], [1.45, 5.75, 10.41]], "N": [[2.31, 4.49, 7.84], [1.25, 6.41, 5.63], [0.3, 9.6, 2.78], [3.35, 3.98, 5.16], [9.85, 3.85, 2.51], [6.32, 4.21, 10.36], [7.97, 9.39, 3.22], [9.81, 8.47, 5.34], [1.72, 0.23, 0.51], [10.38, 7.64, 0.83], [9.29, 5.62, 6.02], [4.98, 5.12, 8.02], [8.9, 10.15, 0.78], [3.58, 6.34, 6.09], [10.1, 6.63, 8.64], [3.35, 7.02, 9.22], [4.27, 9.21, 0.21], [7.58, 5.83, 8.39], [0.3, 9.55, 7.57], [4.76, 9.73, 5.08], [3.09, 10.41, 2.91], [9.44, 3.81, 7.74], [5.73, 1.97, 5.31], [8.5, 3.01, 5.18], [6.25, 7.03, 6.43], [4.2, 1.84, 0.71], [8.86, 1.03, 8.02], [8.96, 1.4, 2.56], [5.61, 6.75, 0.48], [3.72, 4.68, 0.02], [9.93, 6.83, 3.32], [5.03, 5.02, 2.59], [5.98, 4.61, 5.35], [7.62, 10.32, 5.7], [0.85, 3.53, 5.53], [7.42, 6.12, 3.72], [1.51, 2.96, 0.67], [4.17, 2.67, 3.22], [3.99, 2.31, 7.41], [2.08, 9.06, 5.31], [6.06, 0.35, 7.52], [5.74, 0.77, 2.79], [2.79, 1.28, 5.3], [1.1, 1.74, 8.55], [7.03, 3.34, 3.1], [8.15, 8.65, 7.8], [1.14, 1.74, 3.16], [0.25, 0.8, 5.8], [6.79, 3.09, 7.66]], "Si": [[4.07, 7.51, 0.23], [5.99, 9.68, 0.2], [3.14, 3.06, 0.04], [9.74, 3.91, 6.01], [5.11, 5.77, 6.43], [8.39, 2.66, 8.46], [9.09, 1.41, 0.73], [4.11, 1.2, 2.31], [6.38, 9.67, 2.48], [2.35, 8.25, 8.5], [5.8, 1.52, 10.45], [8.42, 6.57, 2.4], [1.53, 0.22, 2.28], [9.22, 8.66, 0.03], [7.66, 3.05, 0.14], [3.17, 10.22, 4.68], [9.14, 5.53, 7.76], [5.2, 5.11, 0.85], [3.62, 4.35, 3.48], [5.43, 1.79, 8.2], [6.89, 3.26, 5.89], [8.68, 2.86, 3.39], [6.95, 7.41, 7.92], [6.8, 7.3, 4.86], [6.36, 4.86, 3.63], [5.96, 0.23, 5.79], [1.22, 1.93, 4.92], [0.52, 9.57, 5.84], [0.05, 6.18, 10.32], [6.42, 4.63, 8.71], [2.55, 2.8, 8.32], [7.73, 10.3, 7.44], [3.48, 5.36, 8.86], [9.08, 4.71, 1.1], [9.2, 10.23, 2.48], [8.24, 8.97, 4.86], [0.48, 7.88, 2.43], [9.81, 8.39, 8.43], [0.05, 0.79, 7.55], [2.97, 10.04, 9.9], [10.16, 6.76, 5.06], [0.81, 1.58, 10.33], [7.13, 7.66, 0.59], [5.82, 2.24, 3.52], [0.93, 3.19, 2.28], [5.1, 8.41, 3.88], [3.93, 2.47, 5.68], [2.43, 7.56, 6.19], [2.2, 4.95, 6.08]]}}, "density": {"method": "It's an input.", "g_per_cm3": 2.98}, "pressure": {"method": "The static pressure at that density, in r²SCAN+rVV10 by our DFT code.", "known_error": "It was within 1.5 GPa of VASP's in 19 films. It depends on the quench, and isn't a prediction of a deposited film's stress.", "gpa": 4.4}, "thermal_conductivity": {"method": "Calculated by the harmonic theory of Allen and Feldman, in r²SCAN+rVV10 without spin, by our plane-wave PAW DFT code. That relaxed the cell's atoms again at its volume, to 0.003 eV/Å, and found its force constants by perturbation theory, at 500 eV and the k-point (¼, ¼, ¼). They were interpolated to 4×4×4 wavevectors, with the long-ranged forces of the Born charges. A mode's diffusivity sums its couplings to the others by the heat flux, and we gave that sum's delta function a Gaussian's standard deviation of 1.7 meV, which is four spacings of the lower half of the modes. The modes have Bose–Einstein statistics, and the structure is frozen at every temperature. Anharmonicity, the long free paths of sound waves, any electrons' heat and a film's interfaces are left out.", "known_error": "It failed its check, and can read far too low. For 17 films of silicon nitride, silicon and carbon at room temperature, it gave a median 0.7 of the measured value, and 0.4 to 1.0 for eight in ten. It told them apart no better than one constant does. Hydrogenated silicon came out at a third of the measured value, and a bulk diamond-like carbon at under a tenth. Three carbon films read 0.8 to 1.5 at room temperature, and 0.4 to 0.9 at 100 K.", "cautions": ["Some of these results are doubtful; see the notes after them."], "at_300_k_w_per_m_k": 1.24, "along_x_y_and_z_at_300_k_w_per_m_k": [1.26, 1.3, 1.15], "by_temperature_w_per_m_k": {"100 K": 0.482, "150 K": 0.759, "200 K": 0.967, "250 K": 1.12, "300 K": 1.24, "400 K": 1.39, "500 K": 1.48, "600 K": 1.54}, "notes_on_the_results": {"cautions": ["In this cell, halving or doubling the Gaussian changes the value at 100 K by 19%."]}}, "dielectric_response": {"method": "Perturbation theory in r²SCAN+rVV10 by our DFT code, on a shifted 2×2×2 mesh, with the ions' part from the harmonic modes at Γ. One soft mode can dominate that part in a cell.", "known_error": "These weren't checked against measurements, and defect levels in a quenched cell's gap can inflate them. In 16 cells the electronic constant was a median 7% above that of a method in VASP, and the static one 11%.", "electronic_dielectric_constant": 5.41, "static_dielectric_constant": 9.89, "mean_born_charges_e": {"H": -0.52, "N": -2.69, "Si": 2.79}}, "notes_on_the_results": {"remarks": ["1 of the 6 melts ended with crystallites or stacked layers, and is left out."]}, "run_times": ["r²SCAN+rVV10 relaxation, perturbation theory with a field and Allen–Feldman sums in our DFT code (107 atoms): 575 s on 16 vCPUs (AMD EPYC)."]}